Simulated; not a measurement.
{"formula": "HgCd2Se2S", "space_group": "Cmc2_1", "property": "point defect", "of": {"defect": "Li on Hg's site"}, "method": {"name": "HSE06 supercell at one k-point, with the atoms held where r²SCAN+rVV10 left them after a search in PBEsol, and corrected for its size", "program": "VASP 6.6.1, with our DFT code for the band gap and the permittivities, and pydefect 0.10.1 for the correction", "known_error": "Only two deep acceptors' levels were checked, which were 0.06 and 0.13 eV deeper than measured."}, "notes": ["Charges from +1 to −1 were calculated, in a supercell of 48 atoms whose images lie 10.2 Å apart. There, at one mean-value k-point, away from Γ, VASP relaxed ten defect structures with PBEsol, and then, with r²SCAN+rVV10, the best at each charge that the defect held. A relaxation stops, often at its first step in the second functional, once it is predicted to gain under 4 meV more in the first or 8 meV in the second, and that gain is counted. One that runs out of steps may have up to 50 meV left. The size correction (after Kumagai and Oba) uses a static permittivity of 11.9 to 12.7 by axis.", "Only the nearest neighbours are listed, so longer bonds may be left out.", "A shallow level's depth isn't the hybrid's own, since the model takes its mass and permittivity from the study in r²SCAN.", "The remaining notes are on the crystal's structure and ground state.", "Without spin–orbit coupling, a narrow gap in r²SCAN+rVV10 of a compound of Sb, Te, Hg or Tl can be too wide as well as too narrow."], "caution": "Some of these results are doubtful; see the notes after them.", "structure": {"cell": {"a": 12.792, "b": 7.381, "c": 6.971}, "sites": [["Hg", "4a", 0, 0.1589, 0], ["Cd", "8b", 0.162, 0.328, 0.4823], ["Se", "8b", 0.166, 0.3331, 0.8616], ["S", "4a", 0, 0.1644, 0.3664]], "relaxed_in": "r²SCAN+rVV10", "starting_structure": "a calculated one from the Alexandria database"}, "values": {"host_band_gap_eV": 1.2, "stable_charges": [0, -1], "transition_levels": [{"charges": "0/-1", "above_valence_band_eV": 0.04, "below_conduction_band_eV": 1.16, "kind": "shallow acceptor"}]}, "ground_state": {"method": "r²SCAN+rVV10", "program": "our DFT code", "energy_above_hull_meV_per_atom": 29, "magnetic_order": "none"}, "notes_on_the_results": {"notes": ["VASP then ran HSE06 on two of the defect's structures and on the perfect cell, with the atoms held. Those are the states that were stable in r²SCAN or might become so, and the hybrid hasn't tested any other charge. The valence-band top is the perfect cell's highest level, moved by r²SCAN's step from its k-point to the true top, and the gap of 1.2 eV is HSE06's by our DFT code. These values leave out spin–orbit coupling, which narrows the ground state's gap by 0.07 eV.", "As the Fermi level rises through the gap, the defect's charge goes from 0 to −1. (0/−1) is shallow: no deeper state of its hole was found, and a hydrogen-like model with a calculated band mass of 0.45 free-electron masses binds it by roughly 0.04 eV. No positive state was found to be stable in the gap.", "Counting from the valence-band top, the study from r²SCAN+rVV10's energies, in the same gap, has (0/−1) shallow, about 0.04 eV from the valence-band top by a hydrogen-like model.", "At a charge of −1, it has 2 S at 2.44 Å and 2 Se at 2.56 Å, where Hg had 2 S at 2.56 Å and 2 Se at 2.66 Å.", "In HSE06 some of the charge is in a band at a charge of 0, so that state is left out.", "These further numbers aren't settled. A state at a charge of 0 isn't counted, since some of the charge is in a band. If it is counted, then by HSE06's own states, at 0 and −1, (0/−1) lies 0.10 eV above the valence-band top. The energy of so spread a hole depends on the cell. At its one k-point, the perfect crystal's highest filled level lies 0.14 eV below the valence-band top, and the hole gains up to 0.10 eV by exchange with itself."]}, "run_times": {"this_property": ["Our DFT code, r²SCAN single point, 2 runs (12 atoms): 11 s (36 k-points) and 65 s (120 k-points) on 4 vCPUs.", "Our DFT code, r²SCAN single point with band energies (12 atoms, 72 k-points, bands at 84 k-points): 24 s on 16 vCPUs (AMD EPYC).", "Our DFT code, r²SCAN single point with band energies, 2 runs (12 atoms, bands at 4 k-points): 29 s (64 k-points) and 42 s (72 k-points) on 4 vCPUs.", "Our DFT code, HSE06 single point (12 atoms, 60 k-points): 2.4 min on 16 vCPUs (AMD EPYC).", "Our DFT code, r²SCAN DFPT Γ-point phonons, permittivity and Born charges with their ground state (12 atoms, 120 k-points, further k-points of its own for the field's response): 3.2 min on 16 vCPUs (AMD EPYC).", "pydefect, finite-size charge corrections, 10 runs: 2 s each on 4 vCPUs, summing to 20 s.", "Its runs, timed or not, include those on the perfect crystal, and the semilocal search for the defect's structures."]}}